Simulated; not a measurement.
{"formula": "Sr2Pd2Ga", "space_group": "Immm", "property": "orbital make-up of the electronic states", "method": {"name": "r²SCAN, with Löwdin's projections of the states", "program": "our DFT code", "known_error": "In our tests on 61 crystals, our DFT code and VASP agreed within 0.05 eV on a centre and 1 point on a share nine times in ten, but another choice of orbitals often changes a share by 10 to 60% of itself, and typically moves a centre by 0.1 eV, or by 0.3 for an early metal's d and 0.7 for a metal's p."}, "notes": ["Our DFT code projects the states on free atoms' orbitals, made orthogonal by Löwdin's method, and our own script averages over energy, so counts and shares are approximate.", "A shell's centre is the mean energy of the middle 80% of its filled states, over all its element's atoms, and its marks are the means around their 10% and 90% points. Its count includes its share of the bonds, so a formally empty shell has one too.", "Energies are from the Fermi level, and states are counted down to −12 eV, or −17 for Ga 4s and Ga 4p. A shell may have gaps between its marks, so its centre is a mean and needn't be a level. Weight in a distant band can pull a mark far out, and the centre too.", "Densities of states are of both spins, and are converged to about 5%, except beside narrow peaks and in dips. Those at the Fermi level are averaged over about 0.1 eV, so beside a steep edge they take in its tail.", "The rest of the states lies in shells that aren't named, such as most elements' outer s, or in no orbital, as between the atoms. Most metals' empty p shells aren't projected on, so their neighbours' counts and shares take in part of that weight.", "The empty d shell of Sr is projected on for the shares, and not for the counts.", "The d shell of Sr is wide enough to take in part of the neighbours' states, so its weight at the Fermi level can be too high."], "caution": "The crystal's structure or ground state is in some doubt; see the notes after the results.", "structure": {"cell": {"a": 4.318, "b": 5.862, "c": 9.593}, "sites": [["Sr", "4i", 0, 0, 0.3071], ["Pd", "4g", 0, 0.241, 0], ["Ga", "2b", 0, 0.5, 0.5]], "relaxed_in": "r²SCAN", "starting_structure": "a calculated one from the Alexandria database"}, "values": {"filled_shells": {"Pd 4d": {"electrons_per_atom": 9.5, "centre_eV": -3.04, "lower_mark_eV": -4.0, "upper_mark_eV": -2.1}, "Ga 4s": {"electrons_per_atom": 1.5, "centre_eV": -6.2, "lower_mark_eV": -7.4, "upper_mark_eV": -1.4}, "Ga 4p": {"electrons_per_atom": 2.6, "centre_eV": -2.24, "lower_mark_eV": -4.2, "upper_mark_eV": -0.2}}, "states_at_the_fermi_level_per_eV_per_atom": 0.42, "mean_states_per_eV_per_atom_in_ranges_from_the_fermi_level": {"−1.5 to 0 eV": 0.41, "−0.3 to 0 eV": 0.45, "0 to 0.3 eV": 0.46, "0 to 1.5 eV": 0.55}, "shares_at_the_fermi_level_percent": {"Ga 4p": 35, "Sr 4d": 33, "Pd 4d": 17, "Ga 4s": 2, "the rest": 14}, "states_at_the_fermi_level_per_eV_per_atom_of_its_element": {"Sr 4d": 0.34, "Pd 4d": 0.18, "Ga 4s": 0.037, "Ga 4p": 0.73}}, "ground_state": {"method": "r²SCAN", "program": "our DFT code", "energy_above_hull_meV_per_atom": 20, "magnetic_order": "none"}, "notes_on_the_results": {"notes": ["Within 1.5 eV of the Fermi level the density of states, per eV and atom and averaged over about 0.1 eV, is highest (0.72) at +1.25 eV. Within 1.5 eV of the Fermi level it is lowest (0.33) at −1.35 eV.", "The remaining notes are on the crystal's structure and ground state.", "The crystal lies 20 meV per atom above another structure of this formula, one built by analogy with a form of Sr₂Pd₂In, in space group C2/c."]}, "run_times": {"this_property": ["Our DFT code, r²SCAN single point with density of states, 2 runs (5 atoms, 9×9×9 k-mesh, 17×17×17 k-mesh for the density of states): 11 to 43 s each on 16 vCPUs.", "Of these, the runs added for the analysis of the shells (methods run: r²SCAN) used 11 vCPU-minutes.", "Of these, the runs added for the analysis of the Fermi level (methods run: r²SCAN) used 2.9 vCPU-minutes.", "A calculation may also rest on runs that weren't added for it."]}}